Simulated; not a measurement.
{"formula": "CuF", "space_group": "F-43m", "property": "relaxed structure and ground state", "method": {"name": "r²SCAN+rVV10", "program": "dft", "in_general": "The crystal is relaxed with density functional theory in a plane-wave PAW code, using r²SCAN+rVV10, with spin. That is r²SCAN, a meta-GGA functional, with the nonlocal rVV10 term for dispersion forces. DFT starts from a learned potential's guess (PET-MAD or PET-OMat) where that lies near the starting structure, and from the starting structure too where the guess goes far. A few collinear magnetic orders are tried wherever a moment survives, and the relaxation keeps the starting symmetry unless such an order lowers it. All this is at 0 K, for perfectly ordered crystals, without zero-point energy, spin–orbit coupling or a Hubbard U.", "caveats": ["The ground state's runs didn't search the filling of the open d or f shell, so a state of lower energy, perhaps with a gap, may have been missed.", "This zinc-blende CuF rests on an early report, and its existence is doubted."]}, "structure": {"cell": {"a": 4.754}, "sites": [["Cu", "4a", 0, 0, 0], ["F", "4c", 0.25, 0.25, 0.25]], "relaxed_in": "r²SCAN+rVV10", "starting_structure": "a calculated one from the Materials Project", "before_relaxation": {"space_group": "F-43m", "cell": {"a": 4.847}, "sites": [["Cu", "4a", 0, 0, 0], ["F", "4c", 0.25, 0.25, 0.25]]}}, "values": {"volume_Å3_per_atom": 13.43, "density_g_per_cm3": 5.1, "formation_energy_eV_per_atom": -0.923, "cohesive_energy_eV_per_atom": 3.43, "band_gap_eV": 0.0, "magnetic_order": "ferromagnetic", "net_spin_moment_μB_per_formula_unit": 0.06, "largest_atomic_spin_moment_μB": 0.06}, "notes_on_the_results": {"notes": ["Relaxed CuF: space group F-43m, 2 atoms in the primitive cell, 13.43 Å³ per atom, 5.10 g/cm³", "Neighbours: Cu has 4 F at 2.06 Å [CuF₄ tetrahedron]. F has 4 Cu at 2.06 Å. The shortest Cu–Cu distance is 3.36 Å.", "Formation energy: −0.923 eV per atom, from fcc Cu (space group Fm-3m) and F₂ molecules.", "Cohesive energy: 3.43 eV per atom, from free atoms. The elements' own are Cu 4.13, F 0.89.", "Magnetism: ferromagnetic, with a net moment of 0.06 μB per formula unit (μ₀M = 0.026 T). The moments within atomic spheres, whose radii are about 0.4 of each atom's shortest bond and so grow with it, are Cu 0.06 μB.", "This is the lowest state found from four collinear starts.", "Band gap (r²SCAN+rVV10): none, so it is a metal. The density of states at the Fermi level, averaged over about 0.1 eV, is 0.63 per eV per atom. Its spin polarisation is 56%, in favour of the minority spin."]}, "run_times": {"this_calculation": ["The learned potential PET-MAD, first guess at the structure, which DFT may not use (2 atoms): 13 s on 4 vCPUs (Intel Xeon).", "r²SCAN+rVV10 single point, 6 runs: from 1 s (2 atoms, 9×9×9 k-mesh, light settings) to 23 s (4 atoms, 432 k-points, spin-polarised, light settings) on 4 vCPUs, summing to 60 s.", "r²SCAN+rVV10 relaxation (2 atoms, 15×15×15 k-mesh, spin-polarised, 4 steps): 33 s on 4 vCPUs (AMD EPYC).", "r²SCAN+rVV10 relaxation (2 atoms, 20×20×20 k-mesh, spin-polarised, 4 steps): 29 s on 16 vCPUs (Intel Xeon).", "r²SCAN+rVV10 single point with band energies (2 atoms, 20×20×20 k-mesh, bands at 256 k-points, spin-polarised): 24 s on 4 vCPUs (AMD EPYC).", "Together these used 16 vCPU-minutes."]}}